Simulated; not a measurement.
{"material": "amorphous SiO₂/largely crystalline HfO₂ with an oxide layer of 50% Mg and 50% Tm, at 3.6×10¹⁴ cations/cm²", "family": "thinner and thicker dipole layers between amorphous silica and largely crystalline hafnia", "design": {"dopant": "Mg", "codopant": "Tm", "share": 50, "cations": 4}, "added_cations_1e14_per_cm2": {"Mg": 1.81, "Tm": 1.81}, "method": "Learned potentials made this structure. NEP89 quenched the two films, and PET-MAD relaxed them, and then, with every mass set to 25 u, melted the middle of the stack at 5000 K, held it at 3200 K for 4.5 ps, cooled it to 1400 K in 9 ps and then to 100 K, and relaxed it. r²SCAN in our DFT code at 500 eV (PAW, Γ point, dipole correction) then relaxed it for up to 12 steps, towards 0.12 eV/Å. Atoms tagged 0 stayed where the potentials put them, and those tagged 2 moved as one body. The undoped stacks' and crystalline oxides' values were calculated beforehand in our DFT code, with the same PAW files. A threshold shift is the vacuum step of a blank, which is the same stack with a layer of HfO₂, less this stack's. The learned potential is poor for open 4f shells, so it melted Lu in place of Tm, and only the DFT relaxation tells the two apart. There Tm is trivalent, with its 4f electrons held in the core, so their levels are left out of the gap. The blank's layer has as many cations as this one. What HSE06 adds to the blank is taken from a blank with eight. No cell was tested for whether bonds still join the silica to the hafnia.", "check_against_measurements": "At this dose the method failed its check. With La, Al and Y, mean shifts from the blank were 0.165 V off, where predicting no shift gives 0.166, though the three came out in the measured order. From the stack with no layer, which wasn't the check's zero, they were 0.05 V off. The measured values were interpolated or scaled from other doses, and the other elements and quantities are unchecked at this one. Measured with Mg alone, in other stacks: −0.2 V (Ritzenthaler et al., ICICDT 2015) and −0.5 V (Sato et al., VLSI Symposium 2008), both at unknown doses. No measured shift was compared for Tm.", "limits": "There is no silicon channel, gate metal or fixed charge, and the layer was put at the interface by hand. The potentials have no explicit long-range electrostatics. PET-MAD's energies favour large dipoles more than r²SCAN's do, so it probably exaggerates differences between layers. The slab's free faces can set its gap. The melt's height is fixed by an assumed volume for each oxide, which the added thickness mostly repeats.", "note": "This is one small glass. Its step scatters from glass to glass by 0.6 to 1.2 V, depending on the layer, so only the mean of many is a prediction. A state's shares are as our DFT code divides it among the atoms, and another division would give other shares.", "caution": "Some of these results are doubtful; see the notes after them.", "zero_of_the_shifts": "The blank only adds HfO₂ to HfO₂, which should shift nothing, yet its vacuum step lies 0.21 ± 0.05 V from that of the stack with no layer, for an unknown cause. So the zero of these shifts is unsure by about that much, and those from the blank were mostly more negative than the measured ones.", "threshold_shift_of_all_cells_V": {"mean": -0.26, "standard_error": 0.084, "cells": 127, "mean_from_the_stack_with_no_layer": -0.047}, "r2SCAN": {"vacuum_step_hafnia_less_silica_eV": -1.113, "slab_gap_eV": 4.204, "highest_filled_state_shares": {"O": 0.94, "Si": 0.0, "Hf": 0.06, "Tm": 0.0, "Mg": 0.0}, "lowest_empty_state_shares": {"O": 0.4, "Si": 0.0, "Hf": 0.58, "Tm": 0.02, "Mg": 0.0}, "threshold_shift_V": -1.134, "largest_force_left_eV_per_angstrom": 0.162, "dopants": {"Mg": {"effective_coordination_number": 4.17, "oxygen_bond_angstrom": 1.99, "share_of_its_oxygens_on_Si": 0.89, "share_of_its_oxygens_on_Hf": 0.11}, "Tm": {"effective_coordination_number": 5.29, "oxygen_bond_angstrom": 2.212, "share_of_its_oxygens_on_Si": 0.92, "share_of_its_oxygens_on_Hf": 0.42}}, "Si_O_Si_bridges": 39, "oxygens_on_one_Si": 18, "O_O_bonds": 0}, "structure_from_the_learned_potentials": {"cell_angstrom": [10.5, 10.5, 28.0], "elements": "O O O O Si Si O Si Si Si Si O O Si O O O O Si O O O Si O O O Si Si O Si Si Si Si O O O O Si O O O Si O Si O O O O Si O O O O O O Si Si O Si O O O O O Si O O O O Si O O Hf O O O O O O O O O O O O O O Hf O Hf O Hf O O Hf O O O O O Hf Hf O Hf O O O O O Hf O Hf Hf Hf O Hf O Hf O Hf O O O O O O Hf Hf Hf O Hf O O O Hf Hf Hf O O O O Hf Hf O O O O Tm Mg O O Mg Tm", "tags": "111001101011111101001001001001000101011101111011100000110100111010100101112111121122211222112212121121212222222112221212121211122212112121121112111111111", "positions_angstrom": [[1.443, 3.366, 11.041], [9.908, 7.389, 14.046], [9.77, 3.477, 16.921], [1.158, 9.436, 7.473], [10.282, 9.322, 8.28], [7.246, 7.428, 11.961], [3.269, 9.519, 18.943], [3.871, 9.848, 6.788], [2.917, 0.692, 12.564], [7.702, 5.45, 6.739], [4.142, 0.09, 9.651], [6.643, 1.23, 11.435], [1.355, 5.971, 11.189], [6.767, 2.761, 14.199], [2.003, 7.946, 12.538], [5.462, 3.599, 11.332], [6.388, 6.367, 6.54], [9.957, 1.589, 11.013], [8.786, 3.986, 9.132], [4.925, 8.612, 6.618], [10.212, 4.612, 9.549], [4.45, 1.598, 9.109], [5.206, 7.167, 7.301], [6.814, 9.097, 11.988], [5.641, 7.363, 8.866], [8.546, 9.056, 5.7], [2.734, 6.675, 11.895], [4.771, 2.083, 7.596], [7.656, 3.997, 6.005], [1.211, 4.701, 10.124], [1.164, 9.407, 5.862], [3.706, 4.853, 8.196], [9.131, 0.048, 6.103], [4.801, 4.992, 9.373], [3.899, 6.18, 7.26], [7.94, 3.428, 10.355], [9.299, 10.493, 7.732], [6.84, 2.89, 11.404], [3.546, 5.748, 12.965], [3.743, 7.036, 10.68], [9.624, 7.906, 7.819], [9.711, 10.492, 10.859], [3.726, 5.221, 16.262], [6.817, 10.276, 10.801], [5.601, 9.902, 9.842], [0.422, 7.996, 5.454], [3.382, 0.049, 11.113], [6.26, 6.466, 11.151], [5.113, 6.429, 10.051], [3.931, 3.467, 7.364], [6.352, 2.299, 7.464], [4.395, 0.877, 6.553], [0.125, 0.099, 5.396], [2.744, 9.601, 5.603], [8.331, 6.056, 19.002], [0.494, 2.403, 12.02], [9.46, 7.758, 6.183], [8.27, 10.229, 10.15], [7.792, 2.586, 6.81], [8.871, 6.288, 5.963], [8.75, 7.251, 11.451], [7.555, 3.137, 12.85], [4.936, 8.806, 14.343], [8.246, 1.367, 5.82], [3.785, 9.446, 15.279], [8.867, 2.793, 8.021], [10.376, 3.239, 13.247], [2.251, 5.004, 8.895], [7.91, 5.144, 8.345], [2.261, 4.425, 16.119], [3.472, 9.816, 8.376], [0.151, 9.578, 9.846], [9.822, 4.129, 15.032], [7.977, 2.904, 15.276], [1.54, 9.474, 22.601], [5.423, 3.686, 14.411], [2.103, 4.076, 17.709], [3.767, 2.006, 12.894], [3.452, 8.118, 16.21], [6.782, 5.976, 22.604], [8.553, 7.778, 17.065], [7.618, 9.358, 15.263], [1.854, 7.724, 20.784], [9.598, 9.479, 22.552], [9.594, 5.983, 22.559], [6.165, 1.256, 14.349], [0.868, 2.058, 18.816], [5.635, 0.726, 22.173], [4.385, 4.233, 20.591], [8.227, 5.979, 21.082], [6.401, 0.995, 17.599], [7.476, 9.66, 17.273], [4.385, 0.726, 20.586], [7.11, 4.228, 20.788], [10.476, 7.877, 12.311], [7.109, 0.727, 20.788], [2.474, 3.087, 15.272], [4.341, 5.986, 22.549], [5.464, 6.181, 18.394], [3.112, 6.089, 18.992], [5.639, 4.228, 22.176], [4.566, 0.522, 18.402], [7.109, 7.728, 20.791], [4.19, 4.476, 18.313], [1.858, 0.726, 20.784], [9.637, 0.728, 20.598], [9.596, 2.477, 22.553], [6.784, 9.478, 22.604], [1.855, 4.23, 20.778], [2.973, 9.475, 21.068], [4.342, 9.479, 22.541], [10.191, 0.492, 18.618], [8.191, 7.417, 15.044], [0.392, 0.726, 22.179], [9.636, 4.23, 20.599], [5.634, 7.727, 22.177], [4.012, 0.184, 16.351], [0.393, 4.226, 22.18], [6.929, 7.04, 13.493], [0.39, 7.725, 22.182], [0.408, 5.937, 18.475], [1.539, 5.972, 22.602], [5.683, 9.089, 18.074], [1.539, 2.48, 22.595], [6.352, 3.908, 17.522], [4.001, 2.426, 18.602], [7.168, 5.758, 17.447], [2.975, 5.977, 21.071], [8.225, 9.478, 21.08], [4.342, 2.478, 22.54], [7.806, 2.426, 17.28], [6.783, 2.477, 22.6], [6.323, 6.868, 16.006], [8.938, 0.67, 17.038], [8.227, 2.477, 21.079], [9.928, 7.586, 18.571], [2.974, 2.479, 21.066], [3.038, 10.387, 14.056], [8.674, 2.553, 19.029], [9.637, 7.724, 20.598], [0.531, 9.246, 18.295], [0.174, 3.926, 18.666], [4.113, 7.768, 18.328], [4.384, 7.726, 20.588], [9.859, 9.736, 12.273], [8.5, 9.511, 19.016], [8.487, 5.477, 15.641], [4.11, 1.922, 14.992], [4.261, 3.896, 12.703], [0.973, 5.155, 15.464], [1.381, 1.129, 12.497], [6.468, 9.922, 13.841], [4.684, 6.631, 14.792]]}, "structure_after_r2SCAN": {"cell_angstrom": [10.5, 10.5, 28.0], "elements": "O O O O Si Si O Si Si Si Si O O Si O O O O Si O O O Si O O O Si Si O Si Si Si Si O O O O Si O O O Si O Si O O O O Si O O O O O O Si Si O Si O O O O O Si O O O O Si O O Hf O O O O O O O O O O O O O O Hf O Hf O Hf O O Hf O O O O O Hf Hf O Hf O O O O O Hf O Hf Hf Hf O Hf O Hf O Hf O O O O O O Hf Hf Hf O Hf O O O Hf Hf Hf O O O O Hf Hf O O O O Tm Mg O O Mg Tm", "tags": "111001101011111101001001001001000101011101111011100000110100111010100101112111121122211222112212121121212222222112221212121211122212112121121112111111111", "positions_angstrom": [[1.628, 3.312, 10.974], [10.18, 7.104, 13.812], [10.264, 3.257, 16.869], [1.158, 9.436, 7.473], [10.282, 9.322, 8.28], [7.399, 7.455, 11.846], [3.844, 9.161, 18.886], [3.871, 9.848, 6.788], [3.19, 0.542, 12.602], [7.702, 5.45, 6.739], [4.234, 0.059, 9.623], [6.555, 1.287, 11.35], [1.441, 5.908, 11.239], [7.189, 2.591, 14.226], [2.148, 7.947, 12.464], [5.562, 3.77, 11.61], [6.388, 6.367, 6.54], [10.194, 1.54, 11.029], [8.786, 3.986, 9.132], [4.925, 8.612, 6.618], [10.232, 4.554, 9.611], [4.45, 1.598, 9.109], [5.206, 7.167, 7.301], [6.918, 9.109, 11.903], [5.641, 7.363, 8.866], [8.546, 9.056, 5.7], [2.857, 6.609, 11.944], [4.771, 2.083, 7.596], [7.656, 3.997, 6.005], [1.258, 4.663, 10.14], [1.164, 9.407, 5.862], [3.706, 4.853, 8.196], [9.131, 0.048, 6.103], [4.861, 4.939, 9.335], [3.899, 6.18, 7.26], [7.896, 3.439, 10.325], [9.299, 10.493, 7.732], [6.864, 2.925, 11.459], [3.675, 5.747, 13.05], [3.832, 6.92, 10.698], [9.624, 7.906, 7.819], [9.814, 10.474, 10.9], [4.222, 5.264, 16.258], [6.873, 10.341, 10.757], [5.735, 9.929, 9.711], [0.422, 7.996, 5.454], [3.56, -0.083, 11.114], [6.389, 6.472, 11.097], [5.202, 6.361, 10.042], [3.931, 3.467, 7.364], [6.352, 2.299, 7.464], [4.395, 0.877, 6.553], [0.125, 0.099, 5.396], [2.744, 9.601, 5.603], [8.921, 5.733, 18.894], [0.771, 2.323, 11.989], [9.46, 7.758, 6.183], [8.363, 10.366, 10.197], [7.792, 2.586, 6.81], [8.871, 6.288, 5.963], [8.881, 7.309, 11.275], [7.81, 2.959, 12.795], [5.284, 8.764, 14.336], [8.246, 1.367, 5.82], [4.088, 9.31, 15.271], [8.867, 2.793, 8.021], [10.707, 3.182, 13.218], [2.251, 5.004, 8.895], [7.91, 5.144, 8.345], [2.82, 4.416, 15.973], [3.472, 9.816, 8.376], [0.173, 9.513, 9.852], [10.272, 4.006, 15.017], [8.486, 2.666, 15.212], [2.178, 9.131, 22.525], [5.873, 3.497, 14.558], [2.721, 3.717, 17.457], [4.164, 1.76, 12.935], [3.832, 7.947, 16.15], [7.42, 5.633, 22.527], [9.081, 7.499, 16.954], [8.07, 9.15, 15.21], [2.492, 7.381, 20.708], [10.235, 9.136, 22.475], [10.232, 5.64, 22.482], [6.565, 1.088, 14.403], [1.46, 1.736, 18.665], [6.273, 0.383, 22.096], [5.022, 3.89, 20.515], [8.864, 5.636, 21.005], [6.938, 0.709, 17.558], [8.012, 9.379, 17.225], [5.022, 0.383, 20.51], [7.748, 3.885, 20.712], [10.646, 7.832, 12.133], [7.747, 0.384, 20.711], [3.167, 3.337, 14.81], [4.978, 5.643, 22.473], [6.034, 5.884, 18.376], [3.686, 5.734, 18.931], [6.276, 3.885, 22.099], [5.109, 0.199, 18.352], [7.746, 7.385, 20.714], [4.78, 4.158, 18.241], [2.496, 0.383, 20.708], [10.275, 0.385, 20.521], [10.234, 2.134, 22.476], [7.421, 9.135, 22.527], [2.493, 3.887, 20.702], [3.61, 9.132, 20.991], [4.979, 9.136, 22.464], [10.75, 0.187, 18.52], [8.556, 7.212, 14.942], [1.03, 0.383, 22.102], [10.274, 3.887, 20.522], [6.272, 7.384, 22.1], [4.37, 0.017, 16.362], [1.03, 3.884, 22.103], [7.197, 7.056, 13.407], [1.028, 7.382, 22.106], [1.01, 5.63, 18.382], [2.177, 5.63, 22.526], [6.194, 8.795, 17.958], [2.177, 2.137, 22.519], [6.893, 3.625, 17.477], [4.548, 2.12, 18.584], [7.684, 5.506, 17.376], [3.613, 5.634, 20.994], [8.862, 9.135, 21.004], [4.98, 2.135, 22.464], [8.357, 2.132, 17.218], [7.421, 2.134, 22.523], [6.757, 6.671, 15.972], [9.471, 0.383, 16.955], [8.865, 2.134, 21.002], [10.491, 7.267, 18.464], [3.612, 2.136, 20.989], [3.255, 10.214, 14.097], [9.273, 2.199, 18.95], [10.275, 7.382, 20.521], [1.081, 8.936, 18.198], [0.782, 3.614, 18.566], [4.641, 7.426, 18.192], [5.022, 7.383, 20.512], [9.973, 9.695, 12.301], [9.077, 9.182, 18.936], [8.866, 5.265, 15.53], [4.54, 1.758, 15.017], [4.295, 3.786, 13.014], [1.408, 5.048, 15.486], [1.685, 1.095, 12.514], [6.865, 9.771, 13.854], [5.129, 6.586, 14.689]]}, "notes_on_the_results": {"known_limit": "Where our DFT code holds a lanthanide's 4f shell in the core, it uses pslibrary's PAW files with an added f projector. That projector was set by agreement with VASP, so a repeat in VASP isn't wholly independent. "}, "run_times": ["melt and quench of 2 cells with the learned potential PET-MAD, 64 runs (153 atoms): 1,889 to 3,567 s each on 4 vCPUs (AMD EPYC, Intel Xeon).", "r²SCAN relaxation in our DFT code, 128 runs (153 atoms): 100 to 646 s each on 16 vCPUs (AMD EPYC, Intel Xeon).", "HSE06 single point in our DFT code, 4 runs (153 atoms): 414 to 759 s each on 16 vCPUs (AMD EPYC)."]}